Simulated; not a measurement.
{"formula": "LaFe2SiP", "space_group": "I4mm", "property": "relaxed structure and formation energy", "method": {"name": "r²SCAN", "program": "dft", "known_error": "On magnetic metals in our tests, it missed measured formation enthalpies by 0.08 eV per atom and volumes by 2% on average. Its competing phases and elements may have used any of our builds. Put on one zero, their energies agreed within 0.13 meV per atom in nine of ten, but about one magnetic run in fifty ended in another state."}, "notes": ["A learned potential took the relaxation's first steps, and DFT finished it. No distortion of lower symmetry was looked for, except any that an order of spins or orbitals brings, so the crystal may be unstable against one.", "The hull is built from a list of measured and predicted phases of these elements, in the same method. Most of those were relaxed by a learned potential and then loosely by DFT, which in a few left the potential's cell as it was.", "In our tests the cohesive energies of 22 transition metals missed by 0.4 eV per atom on average, and a compound carries its elements' errors in proportion.", "The states at the Fermi level are averaged over about 0.1 eV.", "Our list of phases has no other structure of this formula, so none was compared.", "r²SCAN puts the magnetic metals Cr, Fe and Co too low in energy beside many of their compounds, so one that has been made can seem unstable, most of all where that element is among its competing phases. In our tests, the formation energies of CoSb, Co₂P, Zr₂Co, HfCo₂, FeGe, FeSi and Cr₃Si lay about 0.1 to 0.2 eV per atom above measured ones, but those of Pt's alloys with Cr or Fe (CrPt₃, FePt, FePt₃ and Fe₃Pt) lay about as far below.", "r²SCAN can give a metal moments that are too large, or that the real one lacks, and can choose the wrong order."], "caution": "Some of these results are doubtful; see the notes after them.", "values": {"formation_energy_eV_per_atom": -0.69, "energy_above_hull_meV_per_atom": 182, "cohesive_energy_eV_per_atom": 4.95, "band_gap_eV": 0.0, "states_at_fermi_level_per_eV_per_atom": 0.37, "unenhanced_sommerfeld_coefficient_mJ_per_K2_per_mol_of_atoms": 0.88, "density_g_per_cm3": 6.19, "volume_Å3_per_atom": 16.61, "magnetic_order": "antiferromagnetic", "kind_of_order_is_decided_in_this_method": true, "net_moment_μB_per_formula_unit": 0.0, "dimensions_of_bonding": 3, "is_polar": true, "nearest_neighbours_Å": {"Fe–P": 2.31, "Fe–Si": 2.34, "La–P": 3.15}, "neighbours": {"La": "4 P at 3.15 Å, 4 Si at 3.19 Å, 8 Fe (4 at 3.21 and 4 at 3.32 Å) and 4 La at 4.01 Å [1 more Si at 3.71 Å]", "Fe": "2 P at 2.31 Å, 2 Si at 2.34 Å, 4 Fe at 2.84 Å and 4 La (2 at 3.21 and 2 at 3.32 Å)", "Si": "4 Fe at 2.34 Å and 4 La at 3.19 Å [1 more La at 3.71 Å]", "P": "4 Fe at 2.31 Å and 4 La at 3.15 Å"}, "lowest_mixture_of_other_formulas": [{"formula": "Fe3Si", "space_group": "Pm-3n", "share_of_atoms": 0.4, "formation_energy_eV_per_atom": -0.217, "structure_is_from": "our own calculations"}, {"formula": "LaP", "space_group": "Fm-3m", "share_of_atoms": 0.4, "formation_energy_eV_per_atom": -1.823, "structure_is_from": "the Materials Project"}, {"formula": "FeSi", "space_group": "P2_13", "share_of_atoms": 0.2, "formation_energy_eV_per_atom": -0.276, "structure_is_from": "the Materials Project"}], "energy_above_that_mixture_meV_per_atom": 182}, "structure": {"cell": {"a": 4.011, "c": 10.325}, "sites": [["La", "2a", 0, 0, 0], ["Fe", "4b", 0, 0.5, 0.2433], ["Si", "2a", 0, 0, 0.3596], ["P", "2a", 0, 0, 0.6324]], "relaxed_in": "r²SCAN", "before_relaxation": {"source": "a calculated one from the Open Quantum Materials Database", "space_group": "I4mm", "cell": {"a": 3.956, "c": 10.043}, "sites": [["La", "2a", 0, 0, 0], ["Fe", "4b", 0, 0.5, 0.2432], ["Si", "2a", 0, 0, 0.3543], ["P", "2a", 0, 0, 0.6419]]}}, "notes_on_the_results": {"notes": ["Through its 4 P, La shares edges with 4 La, and corners with 4 La (La–P–La 129°). That count leaves out Fe and Si.", "The formation energy is relative to double hcp La, ferromagnetic bcc Fe, diamond Si and black P (measured enthalpies usually start from red P or else from white P, which lies higher).", "The Fe₃Si in the mixture lies 15 meV per atom below a measured form, which is in space group Fm-3m (COD 9015475).", "In its magnetic order, a distortion strains the crystal by up to 1.2%, which is averaged out in the structure that is given."]}, "run_times": {"relaxation_and_ground_state": ["The learned potential PET-OMat, first guess at the structure, which DFT may not use (5 atoms): 13 s on 4 vCPUs (AMD EPYC).", "r²SCAN single point, 23 runs: from 7 s (5 atoms, 128 k-points, spin-polarised) to 25 s (10 atoms, 288 k-points, spin-polarised, light settings) on 4 vCPUs (AMD EPYC), summing to 6.1 min.", "r²SCAN single point, 5 runs (spin-polarised): from 8 s to 40 s (both of those: 20 atoms, 144 k-points, light settings) on 16 vCPUs (AMD EPYC), summing to 2.0 min.", "r²SCAN relaxation, 2 runs (5 atoms, 512 k-points): 16 s (5 steps) and 28 s (spin-polarised, 7 steps) on 4 vCPUs (AMD EPYC).", "r²SCAN relaxation, 5 runs (10 atoms, spin-polarised): from 15 s (200 k-points, 7 steps) to 26 s (256 k-points, 2 steps) on 16 vCPUs (AMD EPYC), summing to 1.7 min.", "r²SCAN single point with band energies (10 atoms, 560 k-points, bands at 254 k-points, spin-polarised): 38 s on 16 vCPUs (AMD EPYC).", "Together these used 97 vCPU-minutes."]}}